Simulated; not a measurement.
{"property": "core-level binding energies and their shifts (XPS)", "surface": "hydroxylated α-Al₂O₃(1-102), with 4.1 terminal OH and 4.1 bridging OH per nm²", "species": "AlMe3 (trimethylaluminium), after a reaction on the surface. It is split into C2H6Al (bonded to the surface's Al and O) and CH3 (bonded to the surface's Al). Within the adsorbate 1 Al–C bond opened.", "structure_from": "r²SCAN+rVV10 in our DFT code relaxed it, after a search with a learned potential. That search was for the whole adsorbate and met this product on the way, so other products may lie lower, and the barrier to it wasn't calculated. In that functional it lies at -2.45 eV from the clean slab and the free adsorbate.", "series": ["Core levels of the products of the adsorption of the methylaluminium chlorides on hydroxylated α-Al₂O₃(1-102), with 4.1 terminal OH and 4.1 bridging OH per nm², changing the number of Cl", "Core levels of the products of the adsorption of compounds of Al on hydroxylated α-Al₂O₃(1-102), with 4.1 terminal OH and 4.1 bridging OH per nm², changing the ligands", "Core levels of the products of the adsorption of the compounds MMe3 on hydroxylated α-Al₂O₃(1-102), with 4.1 terminal OH and 4.1 bridging OH per nm², changing the central atom M", "Core levels of the products of the adsorption of AlMe3 on hydroxylated Al₂O₃, changing its form and face", "Core levels of the products of the adsorption of AlMe3 on α-Al₂O₃(1-102), changing how the surface is ended"], "slab": "The slab was cut from the bulk crystal, with 3 layers of five planes, of which the lowest is held. Water was split on it, at places that were sought with the learned potential PET-MAD and ranked in r²SCAN+rVV10. Its back has the same ending, which is held too. Here its cell has 29 H, 100 O, 61 Al and 3 C in all, on 1.22 nm², which makes 0.82 of the added species per nm². The clean face is metastable, as a rearranged form of a slab of 180 atoms lies about 0.3 eV lower in r²SCAN+rVV10.", "definition": "A binding energy is the energy that takes one electron out of that atom's core shell, with the other electrons relaxed and the nuclei held, as in the main line of an X-ray photoelectron spectrum (XPS). It counts from the clean face's vacuum level, with the substrate's own lines held where they are on the clean face, as spectra are aligned in practice. A measured spectrum counts from the sample's Fermi level, and so lies several eV lower, so it's the distances between the lines here, the substrate's included, that compare with one. A shift is this line less the other, so that a positive one is a higher binding energy. Its initial-state part is the change in the depth of the shell's Kohn–Sham level without a hole, and its final-state part is the rest, which is negative where the hole is better screened. Satellites, multiplets and vibrations are left out.", "method": "Plane-wave PAW DFT in VASP 6.6.1, in r²SCAN, HSE06 and PBEsol, all on that one structure, with a cutoff of 450 eV, real-space projectors, Gaussian smearing of 0.05 eV, the Γ point, and the Coulomb kernel cut off across the vacuum. The PAW files are H, O, Al_GW and C. Each energy is the difference of two self-consistent total energies, with and without the hole (ΔSCF). The hole is spherical and has no spin, and the rest of the core is frozen. The runs have no spin. The electron leaves the slab. Our own classical correction turns the thin slab, with a hole in every cell, into a thick solid with one hole. It treats the hole as a charge in a layered dielectric (after Komsa and Pasquarello, Phys. Rev. Lett. 110, 095505, 2013), whose permittivity is the slab's own answer to a field in r²SCAN. With a hole the bands' fillings are held, with few or no empty bands, so VASP's warnings of too few bands and of their order are expected. The energy is minimised until a step gains under 3 meV, or for at most 16 steps (twice, if those still gain over 30), in PBEsol from the ground state's orbitals, and then in each other functional from the last one's. That aims at the state which grows out of the ground state, though where the hole pulls an empty level down, electrons can drift into it. Charges are Bader's, from critic2, and count the hole's own. They're only a rough guide to a shift, since a hole makes its atom's basin swell, and the border between two atoms of one element moves easily. So a species' gain of Bader electrons overstates what the hole draws from the slab, most of all where its atom is bonded to the surface. A bond here is a distance within about 0.4 Å of the sum of two covalent radii. For H that is 0.3 Å, so a line's fragment may be named without an H that bridges to the surface.", "scale": "The calculation gives only differences, so each functional is made to match one measured line of each element, which no shift depends on: Al 2p3/2 at 72.7 eV from the Fermi level in aluminium (as given by Preobrajenski et al., 2021), with HSE06 made to match r²SCAN on AlCl3 gas instead; C 1s at 290.84 eV in CH4 gas (as given by Wang and Chong, 2025); O 1s at 539.9 eV in H2O gas (as given by Ozaki et al., 2016). ", "known_errors": "Our lab check was on OH, water and small molecules on oxides, half of them on TiO₂. r²SCAN missed 14 measured shifts between two lines of one element in one sample by 0.30 eV on average, or 11% of their mean size (HSE06 by 0.31 eV and PBEsol by 0.29 eV), and by 1.1 at most, and had the right sign in 14 of the 14 of 0.2 eV or more. It missed 4 distances between lines of unlike elements by 0.34 eV on average, or 0.16% (HSE06 by 0.26 eV and PBEsol by 0.53 eV), and by 0.5 at most. That met our own marks. It had no case like this one, with such a species on this sort of substrate, so these values' errors may be larger. The scale of Al is set in a metallic crystal, and carries over to other materials less well. On such scales r²SCAN's binding energies of gases were off from measurements by -0.1 to +0.1 eV for Sn, -1.2 to -0.3 eV for Ti, -1.1 to -0.3 eV for Cr, +0.3 to +0.4 eV for Fe and +0.2 to +0.9 eV for Co (at most 0.3%), and no other element was tested. A distance between such a line and another element's has that error too, and shifts between like compounds should be surer. On the molecules by which we chose the PAW files, r²SCAN's shifts differed on average from those of all-electron PySCF, whose whole core relaxes, by 0.15 eV for Al (6%; 6 molecules; 0.09 eV in the final-state part alone), 0.05 eV for C (1%; 10 molecules; 0.03 eV in the final-state part alone) and 0.03 eV for O (2%; 8 molecules; 0.05 eV in the final-state part alone). In tests on a few insulators and semiconductors, a line moved by 0.03 eV on average and 0.16 at most with the holes twice as far apart, at the same coverage (21 holes, in PBEsol); by 0.03 eV on average and 0.10 at most with a thicker slab (9 holes, in PBEsol); by 0.01 eV on average and 0.08 at most with a finer k-mesh (15 holes, in PBEsol); by 0.03 eV on average and 0.13 at most with a cutoff of 600 eV and exact projectors (9 holes, in r²SCAN). Between our thin slabs of one compound, the distance of the substrate's own lines from each other varies by up to about 0.4 eV (0.7 in SrTiO₃). No shift of a surface species from a free molecule was checked against measurements, and such a one also has the error of the face's vacuum level. The lines are for this coverage, and include the field of the species in the other cells. In three PBEsol tests outside metals, a quarter of the coverage moved a line by 0.14 to 0.37 eV, or 14 to 27% of the species' change to the vacuum level. A line also depends on its structure: bonds 0.02 Å shorter moved one molecule's Hf 4f by 0.22 eV.", "substrate": {"about": "Its own lines are of a hole on one atom near the clean slab's middle, which is only 6 Å under its outermost atoms, moved by their initial-state shifts to the mean of that element's atoms there.", "binding_energy_eV": {"Al 2p3/2": {"r²SCAN": 78.97, "HSE06": 78.89, "PBEsol": 78.68}, "O 1s": {"r²SCAN": 535.82, "HSE06": 535.76, "PBEsol": 535.87}}, "electronic_permittivity_in_the_slab's_middle_in_r²SCAN": 3.1, "change_of_the_vacuum_level_from_the_clean_face's_in_r²SCAN_eV": 0.06}, "lines": [{"line": "Al 2p3/2", "atom": "Al1", "which_is": "Al in C2H6Al, bonded to 2 C, and to 2 O of the surface", "atoms_like_it_with_itself": 1, "bond_lengths_ang": {"C": [1.95, 2.02], "surface O": [1.83, 1.87]}, "height_over_the_clean_face's_outermost_heavy_atom_ang": 0.3, "binding_energy_eV": {"r²SCAN": 79.08, "HSE06": 79.04, "PBEsol": 78.89}, "shifts": [{"from": "the substrate's own line", "eV": {"r²SCAN": 0.11, "HSE06": 0.15, "PBEsol": 0.21}, "initial-state_part_in_r²SCAN_eV": -0.02, "final-state_part_in_r²SCAN_eV": 0.13}, {"from": "free AlMe3's Al bonded to 3 C", "eV": {"r²SCAN": -0.26, "HSE06": -0.26, "PBEsol": -0.43}, "initial-state_part_in_r²SCAN_eV": 0.86, "final-state_part_in_r²SCAN_eV": -1.12}], "in_r²SCAN": {"bader_charge_without_and_with_the_hole_e": [2.38, 2.57], "species'_gain_of_bader_electrons_with_the_hole": 0.29, "correction_for_the_hole's_images_already_included_eV": 3.01}}, {"line": "C 1s", "atom": "C2", "which_is": "C in CH3, bonded to 3 H, and to Al of the surface", "atoms_like_it_with_itself": 1, "bond_lengths_ang": {"H": [1.09, 1.09, 1.09], "surface Al": [1.99]}, "height_over_the_clean_face's_outermost_heavy_atom_ang": 0.5, "binding_energy_eV": {"r²SCAN": 287.51, "HSE06": 287.55, "PBEsol": 287.61}, "shifts": [{"from": "free AlMe3's C bonded to 3 H and Al", "eV": {"r²SCAN": -1.94, "HSE06": -1.93, "PBEsol": -1.93}, "initial-state_part_in_r²SCAN_eV": -0.8, "final-state_part_in_r²SCAN_eV": -1.14}], "in_r²SCAN": {"bader_charge_without_and_with_the_hole_e": [-0.62, -1.35], "species'_gain_of_bader_electrons_with_the_hole": 0.19, "correction_for_the_hole's_images_already_included_eV": 3.0}}, {"line": "C 1s", "atom": "C3", "which_is": "C in C2H6Al, bonded to 3 H and Al, and to Al of the surface", "atoms_like_it_with_itself": 1, "bond_lengths_ang": {"H": [1.09, 1.09, 1.1], "Al": [2.02], "surface Al": [2.26]}, "height_over_the_clean_face's_outermost_heavy_atom_ang": 0.6, "binding_energy_eV": {"r²SCAN": 288.79, "HSE06": 288.83, "PBEsol": 288.83}, "shifts": [{"from": "free AlMe3's C bonded to 3 H and Al", "eV": {"r²SCAN": -0.66, "HSE06": -0.64, "PBEsol": -0.71}, "initial-state_part_in_r²SCAN_eV": 0.55, "final-state_part_in_r²SCAN_eV": -1.21}], "in_r²SCAN": {"bader_charge_without_and_with_the_hole_e": [-0.93, -1.5], "species'_gain_of_bader_electrons_with_the_hole": 0.16, "correction_for_the_hole's_images_already_included_eV": 3.0}}, {"line": "C 1s", "atom": "C4", "which_is": "C in C2H6Al, bonded to 3 H and Al", "atoms_like_it_with_itself": 1, "bond_lengths_ang": {"H": [1.09, 1.09, 1.1], "Al": [1.95]}, "height_over_the_clean_face's_outermost_heavy_atom_ang": 2.2, "binding_energy_eV": {"r²SCAN": 288.46, "HSE06": 288.51, "PBEsol": 288.54}, "shifts": [{"from": "free AlMe3's C bonded to 3 H and Al", "eV": {"r²SCAN": -1.0, "HSE06": -0.97, "PBEsol": -1.01}, "initial-state_part_in_r²SCAN_eV": -0.11, "final-state_part_in_r²SCAN_eV": -0.89}], "in_r²SCAN": {"bader_charge_without_and_with_the_hole_e": [-0.67, -1.37], "species'_gain_of_bader_electrons_with_the_hole": 0.14, "correction_for_the_hole's_images_already_included_eV": 3.25}}, {"line": "Al 2p3/2", "atom": "Al5", "which_is": "surface Al bonded to 5 O, and to C of the species", "atoms_like_it_with_itself": 1, "bond_lengths_ang": {"O": [1.91, 1.93, 1.98, 2.0, 2.19], "species C": [1.99]}, "height_over_the_clean_face's_outermost_heavy_atom_ang": -1.4, "binding_energy_eV": {"r²SCAN": 78.69, "HSE06": 78.64, "PBEsol": 78.43}, "shifts": [{"from": "the substrate's own line", "eV": {"r²SCAN": -0.27, "HSE06": -0.26, "PBEsol": -0.25}, "initial-state_part_in_r²SCAN_eV": -0.29, "final-state_part_in_r²SCAN_eV": 0.02}], "in_r²SCAN": {"bader_charge_without_and_with_the_hole_e": [2.46, 2.76], "correction_for_the_hole's_images_already_included_eV": 2.81}}, {"line": "Al 2p3/2", "atom": "Al6", "which_is": "surface Al bonded to 5 O, and to C of the species", "atoms_like_it_with_itself": 1, "bond_lengths_ang": {"O": [1.79, 1.89, 1.95, 1.99, 1.99], "species C": [2.26]}, "height_over_the_clean_face's_outermost_heavy_atom_ang": -1.6, "binding_energy_eV": {"r²SCAN": 79.28, "HSE06": 79.24, "PBEsol": 78.98}, "shifts": [{"from": "the substrate's own line", "eV": {"r²SCAN": 0.32, "HSE06": 0.35, "PBEsol": 0.3}, "initial-state_part_in_r²SCAN_eV": 0.3, "final-state_part_in_r²SCAN_eV": 0.02}], "in_r²SCAN": {"bader_charge_without_and_with_the_hole_e": [2.49, 2.83], "correction_for_the_hole's_images_already_included_eV": 2.78}}, {"line": "O 1s", "atom": "O7", "which_is": "surface O bonded to 3 Al, and to Al of the species", "atoms_like_it_with_itself": 1, "bond_lengths_ang": {"Al": [1.93, 2.0, 2.02], "species Al": [1.83]}, "height_over_the_clean_face's_outermost_heavy_atom_ang": -1.2, "binding_energy_eV": {"r²SCAN": 536.13, "HSE06": 536.07, "PBEsol": 536.15}, "shifts": [{"from": "the substrate's own line", "eV": {"r²SCAN": 0.31, "HSE06": 0.31, "PBEsol": 0.28}, "initial-state_part_in_r²SCAN_eV": 0.39, "final-state_part_in_r²SCAN_eV": -0.08}], "in_r²SCAN": {"bader_charge_without_and_with_the_hole_e": [-1.68, -0.98], "correction_for_the_hole's_images_already_included_eV": 2.83}}, {"line": "O 1s", "atom": "O8", "which_is": "surface O bonded to H and Al, and to Al of the species", "atoms_like_it_with_itself": 1, "bond_lengths_ang": {"H": [0.96], "Al": [1.87], "species Al": [1.87]}, "hydrogen_bonds": ["accepted from O, 2.10 Å from the H"], "height_over_the_clean_face's_outermost_heavy_atom_ang": 0.0, "binding_energy_eV": {"r²SCAN": 538.12, "HSE06": 538.07, "PBEsol": 538.05}, "shifts": [{"from": "the substrate's own line", "eV": {"r²SCAN": 2.3, "HSE06": 2.31, "PBEsol": 2.18}, "initial-state_part_in_r²SCAN_eV": 1.47, "final-state_part_in_r²SCAN_eV": 0.83}], "in_r²SCAN": {"bader_charge_without_and_with_the_hole_e": [-1.48, -0.89], "correction_for_the_hole's_images_already_included_eV": 2.93}}], "agreement_of_the_functionals": {"shifts_whose_sign_they_agree_on": 9, "shifts_whose_sign_they_disagree_on": 0, "their_mean_span": "0.07 eV, or 9% of the shifts' mean size"}, "clean_face's_top_atoms'_binding_energies_in_r²SCAN_eV": ["O bonded to H and Al, 0.0 Å deep: 536.35", "Al bonded to 6 O, 1.5 Å deep: 79.19", "O bonded to H and 3 Al, 1.3 Å deep: 537.24", "Al bonded to 5 O, 1.8 Å deep: 79.44", "O bonded to 3 Al, 1.4 Å deep: 534.99", "O bonded to 4 Al, 2.3 Å deep: 535.87", "Al bonded to 6 O, 3.1 Å deep: 79.00", "O bonded to 4 Al, 3.5 Å deep: 535.55", "O bonded to 4 Al, 3.5 Å deep: 536.12"], "structure": {"about": "In Å, with z along the outward normal. The atoms with lines are numbered, and the rest of the species and the slab's nearest atoms follow.", "cell_ang": [[10.798, 0.0, 0.0], [0.674, 11.272, 0.0], [0.0, 0.0, 26.0]], "atoms": ["Al1 0.00 0.00 0.00", "C2 2.56 -2.21 0.11", "C3 -1.98 0.30 0.24", "C4 0.54 -0.45 1.82", "Al5 1.96 -2.00 -1.78", "Al6 -2.31 0.34 -1.99", "O7 0.80 -0.47 -1.57", "O8 0.51 1.77 -0.33", "H -3.02 0.47 -0.04", "H -1.77 1.19 0.84", "H -2.05 -0.57 0.91", "H 3.49 -2.78 0.15", "H 1.81 -2.72 0.73", "H 2.73 -1.27 0.63", "H 1.58 -0.22 2.06", "H -0.09 0.15 2.49", "H 0.38 -1.49 2.07", "H 1.16 2.18 0.24", "O -3.31 1.81 -1.78", "H 4.39 -0.66 0.32", "Al 1.07 1.44 -2.08", "O -0.76 1.16 -2.68", "O 3.39 -1.12 -2.69", "O -3.76 -0.93 -1.67", "O 0.39 -3.20 -1.63", "O -3.11 0.23 -3.81", "O -1.52 -1.37 -2.64", "H 2.27 -4.63 0.39", "O 2.65 -3.66 -2.66", "Al -0.03 -0.60 -3.41", "H -1.07 2.99 -0.99", "O 1.05 -2.01 -3.78", "H -3.43 -1.59 -1.00", "H 0.74 -3.89 -0.98", "O -2.14 -2.62 -0.34", "O 4.62 -0.08 -0.40", "O 5.10 -2.74 -1.74", "O 1.81 -5.04 -0.35", "O 1.48 0.68 -3.77", "H 3.37 0.72 -1.01", "Al -3.34 -1.67 -3.47"]}, "run_times": ["the ground state of a slab in VASP, in PBEsol and then r²SCAN and then HSE06, with its answer to a field (193 atoms): 2,208 s on 16 vCPUs (AMD EPYC).", "a core hole of a slab in VASP, in PBEsol and then r²SCAN and then HSE06, 8 runs (193 atoms): 663 to 1,661 s each on 16 vCPUs (AMD EPYC, Intel Xeon)."]}